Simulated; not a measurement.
{"formula": "Tl3TaS4", "space_group": "I-43m", "property": "an insulator's quasiparticle gap, with spin–orbit coupling", "method": {"name": "G₀W₀ with spin–orbit coupling, starting from the crystal as relaxed in r²SCAN+rVV10", "program": "dft", "run_in": "G₀W₀ with spin–orbit coupling", "as_run": ["G₀W₀ from r²SCAN, by the DFT code, on the structure that r²SCAN+rVV10 relaxed in the DFT code, with the screening's full dependence on frequency and without phonons. Each band edge is then moved as spin–orbit coupling moves it in r²SCAN."], "by_quantity": ["band gap, least direct gap: G₀W₀ from r²SCAN, plus r²SCAN's shift by spin–orbit coupling"], "in_general": "One step of many-body perturbation theory corrects the band edges, usually r²SCAN's. With elements beyond Ni, each then moves as spin–orbit coupling moves it in r²SCAN. Excitons and phonons are left out. On 23 heavy-atom crystals it missed measured gaps by 0.2 eV on average and 0.9 at worst, mostly too wide. Beyond those, CsF's was 0.8 too narrow. Copper's filled d levels make gaps about 1 eV too narrow, probably partly because our basis is incomplete. The DFT code calculates the quasiparticle levels, and r²SCAN's with and without the coupling. Our own scripts extrapolate the first in plane waves and k-points, interpolate them onto the crystal's denser bands, and add the coupling's effect.", "caveats": ["No parameter was fitted to measurement, but r²SCAN is G₀W₀'s usual start here because it came nearest to measured gaps in tests, which may have included this crystal."]}, "notes": ["G₀W₀ from r²SCAN, by the DFT code, on the structure that r²SCAN+rVV10 relaxed in the DFT code, with the screening's full dependence on frequency and without phonons. Each band edge is then moved as spin–orbit coupling moves it in r²SCAN."], "values": {"band_gap_by_G₀W₀_plus_r²SCAN's_shift_by_spin–orbit_coupling_in_eV": 3.08, "least_direct_gap_by_G₀W₀_plus_r²SCAN's_shift_by_spin–orbit_coupling_in_eV": 3.26, "excess_of_the_least_direct_gap_over_the_band_gap_by_G₀W₀_plus_r²SCAN's_shift_by_spin–orbit_coupling_in_eV": 0.18}, "structure": {"cell": {"a": 7.652}, "sites": [["Tl", "6b", 0, 0.5, 0.5], ["Ta", "2a", 0, 0, 0], ["S", "8c", 0.1718, 0.1718, 0.1718]], "relaxed_in": "r²SCAN+rVV10", "starting_structure": "a measured one from the Crystallography Open Database"}, "notes_on_the_results": {"notes": ["Band gap in G₀W₀, with spin–orbit coupling: 3.08 eV, indirect, from N to H. The least direct gap is 3.26 eV, at H. Without the coupling the band gap is 3.65 eV. The steps and the error that follow are of that gap.", "In r²SCAN without rVV10, G₀W₀'s two edge states lie 2.85 eV apart. With bare exact exchange in place of r²SCAN's exchange and correlation they would lie 8.4 eV apart, so screening takes back 4.7 eV. The quasiparticles' weights Z are 0.76 at the top and 0.80 at the bottom.", "Convergence: 32 k-points, with the screening and the empty bands cut off at 100 eV, give an unconverged 3.46 eV. Extrapolating the mesh, from 16 and 32 points, changes that by 0.00 eV. Extrapolating the basis, by runs with harder PAW files and cutoffs of up to 260 eV on a coarser mesh, and by a remainder that is fitted to higher cutoffs in small cells, changes it by +0.18 eV. The numerical error is about ±0.06 eV, mostly from the basis."], "on_the_method": {"caveats": ["The numerical error is about ±0.06 eV, mostly from the basis."], "uncertainty_of_the_calculation": {"band gap": "0.06 eV"}}}, "run_times": {"this_calculation": ["G₀W₀@r²SCAN quasiparticle energies with their ground state, 6 runs (8 atoms): from 7 s (2 k-points, 547 bands, 100 eV screening cutoff) to 47 s (2 k-points, 2,190 bands, 260 eV screening cutoff) on 4 vCPUs (AMD EPYC), summing to 2.5 min.", "r²SCAN+rVV10 single point with band energies, 2 runs (8 atoms, 4×4×4 k-mesh): 6 s (bands at 3 k-points) and 7 s (bands at 1 k-point) on 4 vCPUs.", "r²SCAN single point, 2 runs (8 atoms): 9 s (6×6×6 k-mesh) and 11 s (4×4×4 k-mesh) on 4 vCPUs.", "r²SCAN single point with band energies, 4 runs (8 atoms, 4×4×4 k-mesh): from 6 s (bands at 32 k-points) to 16 s (bands at 25 k-points) on 4 vCPUs, summing to 39 s.", "r²SCAN+SOC single point with band energies (8 atoms, 4×4×4 k-mesh, with a search for the band edges over many further k-points): 11 s on 16 vCPUs (Intel Xeon).", "Together these used 18 vCPU-minutes."]}}